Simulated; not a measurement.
{"conductor": "Cu (fcc)", "grain_boundary": "asymmetric 52.2° boundary (3 -4 0)/(2 -11 10) (Σ75)", "guest": "S", "series": ["One S atom in each repeat of the asymmetric 52.2° boundary (3 -4 0)/(2 -11 10) (Σ75) of Cu (fcc)"], "method_of_the_energies": "Plane-wave PAW DFT in our DFT code, at 0 K, without vibrations or spin–orbit coupling. The periodic cell has 251 atoms, and two boundaries about 15 Å apart, which an inversion makes alike. r²SCAN relaxed its atoms (to 0.015 eV/Å, on a coarser mesh, and without the program's test for saddles) and its third vector. The energies are single points on a mesh of 20 k-points in the whole zone, in a single layer along the normal, with a Gaussian smearing of 0.15 eV extrapolated to none, and with the search for lower electronic states on. Those in PBEsol and RPBE are on r²SCAN's structures, scaled evenly to each method's own bulk volume. The plane waves fade out smoothly around 540 eV in r²SCAN, 510 eV in PBEsol and 510 eV in RPBE. The segregation energy is the cost of moving the guest to the boundary from the perfect crystal, so a negative one favours the boundary. In the perfect crystal the guest has the lowest of 3 forms that r²SCAN relaxed, in holes that a learned potential proposed or in an atom's place. That cell is fixed, and has 144 sites and 78 k-points. Any of the host's atoms that are gained or lost count at the bulk's energy. The clean boundary has the same cutoffs and k-points.", "method_of_the_resistance": "Landauer transmission at zero bias between two semi-infinite perfect crystals, from plane-wave PAW DFT in our DFT code, in r²SCAN, PBEsol and LAK (the meta-GGA of Lebeda, Aschebrock and Kümmel), all on one structure. The junction's potential comes from a slab of 379 atoms, with about 15 Å or more of each crystal, k-points that span 38 Å or more, a Gaussian smearing of 0.1 eV and no search for lower electronic states. Each crystal's potential comes from a bulk run of its own. The plane waves fade out smoothly around 540 eV in r²SCAN, 510 eV in PBEsol and 570 eV in LAK. The conductance per area, G, is averaged over the electrons' energies at 300 K, with the atoms at rest, and is summed over 62 inequivalent k-points in r²SCAN, on a fixed mesh of 12×10. With G₁ and G₂ the perfect crystals' ballistic conductances, the specific resistance is 1/G − (1/G₁ + 1/G₂)/2, a formula that takes the arriving electrons' directions to be randomised. 1 fΩ m² is 10⁻¹⁵ Ω m². The junction is one boundary of the periodic cell, cut midway to the next on each side, and not relaxed again. The program's second, refined self-consistent run was left out.", "structure_found_by": "The clean boundary is the lowest that r²SCAN relaxed after a search on learned potentials. The learned potential PET-MAD relaxed one S atom in each of 176 of the boundary's holes, which gave 62 unlike sites that lie within 4 Å of its plane and beside a disturbed atom. This series takes that potential's three lowest, and others spread evenly over its ranks. This one was number 3 from the lowest, and r²SCAN relaxed it, with no annealing. The guests repeat with the cell.", "tests": "For three lone O and C atoms at such boundaries in Ru and Cu, finer meshes at the boundary changed the segregation energy by at most 0.025 eV (2.5%). A finer sum over k-points, with 15 Å of each crystal in place of 11, changed the added resistance by at most 3% of itself. Thicker grains weren't tested with a guest. Without one, grains about 1.7 times as thick changed the resistance by 7% in MoSi2, by 4% in Cu and by under 2% in seven other conductors. On 15 ordered grain boundaries in 11 conductors, 25 Å of each crystal in the slab changed the resistance by at most 0.5%. As a second code, SIESTA with TBtrans repeated 21 of our smaller general boundaries and faults in PBEsol, on the same structures and by the same formula. Of those, 9 had guests, and all were drawn at random. Our DFT code's whole resistance differed from SIESTA's by a median 0.9%, and by at most 19%.", "lab_check": "We found no usable measurement of what a known amount of an impurity adds to a boundary's resistance. On elemental metals' clean boundaries this method missed its lab check, as in earlier studies, since real polycrystals resisted up to several times as much. These energies haven't been compared with measurements.", "geometry": {"chosen": "At random, from the boundaries with unlike planes on the two sides that fit a small periodic cell, are turned by over 15° and lie over 10° from a symmetric one, leaving out those near Σ3 to Σ11. It stands for a general boundary, but isn't a draw from a real film's.", "lower grain": {"plane": "(3 -4 0)", "along_x": "[4 3 1]"}, "upper grain": {"plane": "(2 -11 10)", "along_x": "[5 0 -1]"}, "disorientation_deg": 52.2, "that_smallest_equivalent_rotation's_axis_from_the_boundary's_normal_deg": 90, "sigma": 75, "largest_strain_of_either_grain_in_the_plane_percent": 0.0, "r²SCAN_lattice_constants_A": [3.576, 3.576, 3.576]}, "guests_per_nm2": 1.04, "segregation_energy_eV": {"r²SCAN": -1.06, "PBEsol": -0.98, "RPBE": -0.9}, "resistance": {"r²SCAN": {"specific_resistance_fOhm_m2": 0.296, "conductance_per_fOhm_m2": 0.8678, "perfect_crystal's_ballistic_conductance_per_fOhm_m2": 1.17, "percent_of_channels_reflected": 25.7, "percent_that_must_reflect_for_want_of_a_channel_at_the_same_wavevector_of_this_cell": 3.0, "change_in_the_resistance_on_every_other_k_point_percent": 0.0}, "PBEsol": {"specific_resistance_fOhm_m2": 0.292, "conductance_per_fOhm_m2": 0.8716, "perfect_crystal's_ballistic_conductance_per_fOhm_m2": 1.17, "percent_of_channels_reflected": 25.4, "percent_that_must_reflect_for_want_of_a_channel_at_the_same_wavevector_of_this_cell": 3.0, "change_in_the_resistance_on_every_other_k_point_percent": -0.1}, "LAK": {"specific_resistance_fOhm_m2": 0.304, "conductance_per_fOhm_m2": 0.8608, "perfect_crystal's_ballistic_conductance_per_fOhm_m2": 1.17, "percent_of_channels_reflected": 26.2, "percent_that_must_reflect_for_want_of_a_channel_at_the_same_wavevector_of_this_cell": 3.0, "change_in_the_resistance_on_every_other_k_point_percent": -0.3}}, "its_range_across_methods_as_percent_of_their_mean": 4.2, "resistivity_that_one_such_boundary_across_a_line_every_10_nm_would_add_uOhm_cm": {"r²SCAN": 2.96, "PBEsol": 2.92, "LAK": 3.04}, "the_clean_boundary": {"r²SCAN_energy_J_m2": 0.93, "specific_resistance_fOhm_m2": {"r²SCAN": 0.196, "PBEsol": 0.195, "LAK": 0.202}}, "added_resistance": {"fOhm_m2": {"r²SCAN": 0.1, "PBEsol": 0.097, "LAK": 0.102}, "as_percent_of_the_clean": {"r²SCAN": 51.2, "PBEsol": 49.6, "LAK": 50.8}, "agreement": "Every method has the resistance rise.", "fOhm_m2_on_every_other_k_point": {"r²SCAN": 0.097, "PBEsol": 0.094, "LAK": 0.1}}, "the_boundary": {"about": "In r²SCAN, against the perfect crystal with as many atoms. An atom is disturbed if its dozen or so nearest neighbours lie, as a root mean square, over 0.25 Å from their places on either side. Those counts, the distances and the holes are of the host's atoms alone. A guest's neighbours reach to 1.25 times its shortest bond to another element, allowing for the atoms' sizes.", "guests": [{"height_over_the_boundary's_plane_A": -0.2, "neighbours_A": [["Cu", 2.2], ["Cu", 2.27], ["Cu", 2.3], ["Cu", 2.38], ["Cu", 2.38], ["Cu", 2.39], ["Cu", 2.5], ["Cu", 2.55]], "Voronoi_volume_A3": 11.3, "Bader_charge_e": -0.82}], "the_guest_in_the_bulk": {"sort": "in an atom's place", "neighbours_A": [["Cu", 2.55], ["Cu", 2.56], ["Cu", 2.56], ["Cu", 2.56], ["Cu", 2.56], ["Cu", 2.56], ["Cu", 2.56], ["Cu", 2.57], ["Cu", 2.57], ["Cu", 2.57], ["Cu", 2.57], ["Cu", 2.57]], "Voronoi_volume_A3": 11.9, "Bader_charge_e": -0.75}, "farthest_that_a_host_atom_moved_A": 0.91, "with_the_guests": {"repeat's_area_A2": 95.9, "excess_volume_A3_per_A2": 0.37, "disturbed_atoms_per_nm2": 36.5, "thickness_of_their_layer_A": 5.2, "change_in_pairs_within_3.05_A_per_nm2": {"Cu–Cu": -15.6}, "shortest_distances_A": {"Cu–Cu": {"here": 2.29, "in_the_bulk": 2.53}}, "roomiest_hole's_distance_to_its_atoms_A": {"here": 2.26, "in_the_bulk": 1.79}}, "clean": {"repeat's_area_A2": 95.9, "excess_volume_A3_per_A2": 0.21, "disturbed_atoms_per_nm2": 38.6, "thickness_of_their_layer_A": 5.9, "change_in_pairs_within_3.05_A_per_nm2": {"Cu–Cu": -10.4}, "shortest_distances_A": {"Cu–Cu": {"here": 2.29, "in_the_bulk": 2.53}}, "roomiest_hole's_distance_to_its_atoms_A": {"here": 2.0, "in_the_bulk": 1.79}}}, "structure": {"repeat_in_the_plane_A": [[9.1162, 0.0, 0.0], [2.1037, 10.5187, 0.0]], "lower_crystal": {"fills_the_heights_below_A": -0.179, "vectors_A": [[0.7012, 3.5062, 0.0], [-8.415, 3.5062, 0.0], [-2.4544, 0.4909, 0.3576]], "atoms_A": [["Cu", 9.817, 3.506, 0.0]]}, "atoms_between_A": [["Cu", 0.697, 3.507, -0.008], ["Cu", 0.0, 0.0, 0.0], ["Cu", 1.407, 7.012, 0.008], ["Cu", 8.06, 7.504, 0.351], ["Cu", 6.658, 0.491, 0.354], ["Cu", 7.361, 3.998, 0.358], ["Cu", 5.61, 7.994, 0.717], ["Cu", 4.204, 0.978, 0.718], ["Cu", 4.909, 4.491, 0.719], ["Cu", 2.455, 4.98, 1.062], ["Cu", 1.752, 1.471, 1.067], ["Cu", 3.152, 8.484, 1.078], ["Cu", 8.404, 1.962, 1.421], ["Cu", 9.809, 8.973, 1.43], ["Cu", 9.115, 5.477, 1.432], ["Cu", 5.955, 2.46, 1.786], ["Cu", 6.66, 5.963, 1.788], ["Cu", 7.355, 9.46, 1.794], ["Cu", 4.203, 6.457, 2.142], ["Cu", 3.508, 2.949, 2.155], ["Cu", 4.901, 9.945, 2.16], ["Cu", 1.044, 3.44, 2.468], ["Cu", 2.443, 10.444, 2.484], ["Cu", 1.748, 6.946, 2.508], ["Cu", 7.716, 3.943, 2.859], ["Cu", 6.991, 0.412, 2.86], ["Cu", 8.407, 7.43, 2.86], ["Cu", 4.545, 0.908, 3.215], ["Cu", 5.949, 7.914, 3.23], ["Cu", 5.259, 4.434, 3.23], ["Cu", 2.797, 4.922, 3.548], ["Cu", 2.107, 1.393, 3.558], ["Cu", 3.493, 8.405, 3.59], ["Cu", 8.737, 1.887, 3.896], ["Cu", 10.145, 8.9, 3.925], ["Cu", 9.472, 5.419, 3.948], ["Cu", 6.307, 2.409, 4.264], ["Cu", 7.684, 9.363, 4.304], ["Cu", 7.017, 5.909, 4.305], ["Cu", 4.538, 6.378, 4.651], ["Cu", 3.872, 2.906, 4.68], ["Cu", 5.246, 9.854, 4.685], ["Cu", 1.376, 3.357, 4.904], ["Cu", 2.789, 10.374, 4.954], ["Cu", 2.092, 6.884, 5.047], ["Cu", 8.085, 3.895, 5.367], ["Cu", 7.303, 0.331, 5.377], ["Cu", 8.747, 7.355, 5.397], ["Cu", 4.877, 0.849, 5.655], ["Cu", 5.657, 4.408, 5.764], ["Cu", 6.251, 7.808, 5.778], ["Cu", 3.089, 4.833, 6.015], ["Cu", 2.499, 1.319, 6.044], ["Cu", 3.845, 8.332, 6.125], ["Cu", 9.041, 1.778, 6.359], ["Cu", 10.432, 8.877, 6.366], ["Cu", 9.801, 5.362, 6.53], ["Cu", 6.662, 2.323, 6.69], ["Cu", 7.951, 9.272, 6.813], ["Cu", 7.385, 5.878, 6.87], ["Cu", 4.714, 6.236, 7.162], ["Cu", 4.343, 2.988, 7.261], ["Cu", 1.614, 3.175, 7.266], ["Cu", 5.568, 9.792, 7.277], ["Cu", 3.192, 10.398, 7.388], ["Cu", 2.352, 6.854, 7.652], ["Cu", 8.327, 3.729, 7.862], ["Cu", 5.292, 0.722, 7.988], ["Cu", 8.925, 7.452, 8.059], ["Cu", 7.762, 0.473, 8.131], ["Cu", 6.293, 7.635, 8.323], ["Cu", 2.925, 4.673, 8.438], ["Cu", 2.965, 1.483, 8.55], ["S", 1.793, 8.884, 8.582], ["Cu", 6.104, 4.829, 8.627], ["Cu", 4.103, 8.619, 9.071], ["Cu", 6.531, 2.47, 9.072], ["Cu", 9.747, 5.378, 9.085], ["Cu", 0.971, 2.958, 9.514], ["Cu", 4.257, 6.212, 9.626], ["Cu", 1.15, 0.506, 9.678], ["Cu", 7.465, 9.243, 9.706], ["Cu", 4.416, 3.507, 9.88], ["Cu", 7.666, 6.524, 9.987], ["Cu", 4.806, 1.116, 10.196], ["Cu", 7.955, 4.08, 10.313], ["Cu", 1.986, 7.096, 10.386], ["Cu", 8.261, 1.606, 10.509], ["Cu", 10.629, 9.641, 10.626], ["Cu", 2.369, 4.639, 10.807], ["Cu", 5.183, 10.126, 10.86], ["Cu", 5.658, 7.708, 10.898], ["Cu", 2.677, 2.096, 11.011], ["Cu", 5.862, 5.137, 11.186], ["Cu", 8.938, 8.112, 11.449], ["Cu", 6.2, 2.679, 11.503], ["Cu", 6.54, 0.154, 11.519], ["Cu", 9.371, 5.653, 11.631], ["Cu", 3.455, 8.654, 11.842], ["Cu", 9.701, 3.167, 11.939], ["Cu", 0.918, 0.649, 12.051], ["Cu", 3.781, 6.203, 12.084], ["Cu", 4.08, 3.691, 12.385], ["Cu", 6.914, 9.211, 12.412], ["Cu", 4.432, 1.19, 12.55], ["Cu", 7.253, 6.674, 12.56], ["Cu", 7.607, 4.212, 12.829], ["Cu", 1.664, 7.22, 12.963], ["Cu", 10.4, 9.687, 12.998], ["Cu", 7.946, 1.705, 13.001], ["Cu", 1.992, 4.727, 13.291], ["Cu", 4.802, 10.213, 13.421], ["Cu", 5.173, 7.724, 13.469], ["Cu", 2.324, 2.226, 13.489], ["Cu", 5.492, 5.229, 13.72], ["Cu", 5.842, 2.743, 13.955], ["Cu", 8.648, 8.23, 13.975], ["Cu", 6.202, 0.23, 13.985], ["Cu", 9.016, 5.753, 14.168], ["Cu", 3.071, 8.748, 14.426], ["Cu", 9.342, 3.26, 14.426], ["Cu", 0.586, 0.749, 14.498], ["Cu", 3.402, 6.261, 14.614], ["Cu", 3.728, 3.765, 14.904], ["Cu", 6.55, 9.269, 14.93], ["Cu", 4.08, 1.268, 14.977], ["Cu", 6.904, 6.766, 15.083]], "upper_crystal": {"fills_the_heights_above_A": 15.21, "vectors_A": [[9.1162, 0.0, 0.0], [2.1037, 10.5187, 0.0], [0.3506, -2.5011, 0.1192]], "atoms_A": [["Cu", 6.9, 6.778, 15.15]]}}, "run_times": ["relaxations of the guest in the boundary's holes, on the learned potential PET-MAD (251 atoms): 1,486 s on 32 vCPUs (AMD EPYC).", "r²SCAN relaxation of the boundary with its guest, in our DFT code (251 atoms): 14 s on one H100.", "r²SCAN single points of the grains' perfect crystals, in our DFT code, 2 runs (1 atoms): 8 to 14 s each on one H200.", "r²SCAN relaxation of the clean boundary, in our DFT code (249 atoms): 11 s on one H200.", "relaxations of the guest in the perfect crystal's holes, on the learned potential PET-MAD (145 atoms): 203 s on 32 vCPUs (AMD EPYC).", "r²SCAN relaxation of the guest in the perfect crystal, in our DFT code, 3 runs (144 to 145 atoms): 15 to 19 s each on one H200.", "r²SCAN single point of the perfect supercell, in our DFT code (144 atoms): 45 s on 16 vCPUs (AMD EPYC).", "r²SCAN single point of the guest in the perfect crystal, in our DFT code (144 atoms): 100 s on one H200.", "r²SCAN single point of the perfect supercell, in our DFT code (144 atoms): 127 s on one H200.", "PBEsol relaxation of the bulk, in our DFT code (1 atoms): 6 s on 16 vCPUs (AMD EPYC).", "PBEsol single point of the guest in the perfect crystal, in our DFT code (144 atoms): 51 s on one H200.", "PBEsol single point of the perfect supercell, in our DFT code (144 atoms): 35 s on one H200.", "RPBE relaxation of the bulk, in our DFT code (1 atoms): 6 s on 16 vCPUs (AMD EPYC).", "RPBE single point of the guest in the perfect crystal, in our DFT code (144 atoms): 71 s on one H200.", "RPBE single point of the perfect supercell, in our DFT code (144 atoms): 41 s on one H200.", "r²SCAN single point of the bicrystal with its guests, in our DFT code (251 atoms): 86 s on one H100.", "PBEsol single point of the bicrystal with its guests, in our DFT code (251 atoms): 43 s on one H100.", "PBEsol single points of the grains' perfect crystals, in our DFT code (1 atoms): 14 s on one H200.", "RPBE single point of the bicrystal with its guests, in our DFT code (251 atoms): 45 s on one H100.", "RPBE single points of the grains' perfect crystals, in our DFT code (1 atoms): 12 s on one H200.", "r²SCAN single point of the bicrystal, in our DFT code (249 atoms): 128 s on one H200.", "PBEsol single point of the bicrystal, in our DFT code (249 atoms): 43 s on one H200.", "RPBE single point of the bicrystal, in our DFT code (249 atoms): 45 s on one H200.", "r²SCAN transmission in our DFT code (379 atoms): 278 s on one H100.", "PBEsol transmission in our DFT code (379 atoms): 254 s on one H100.", "LAK transmission in our DFT code (379 atoms): 292 s on one H100.", "r²SCAN transmission in our DFT code (378 atoms): 236 s on one H200.", "PBEsol transmission in our DFT code (378 atoms): 226 s on one H200.", "LAK transmission in our DFT code (378 atoms): 264 s on one H200.", "r²SCAN relaxation of the boundary with its guests taken out again, in our DFT code (249 atoms): 24 s on one H100."]}